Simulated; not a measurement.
{"formula": "Ti2Fe2IrPdAl2", "space_group": "P-4m2", "property": "magnetocrystalline anisotropy and orbital moments", "method": {"name": "r²SCAN with spin–orbit coupling, in the projected form, by second variation, summed by tetrahedra", "program": "dft", "known_error": "On 20 ferromagnetic metals in our tests, given their measured structures and orders, it had the measured easy direction for 16 and the anisotropy constant within a factor of two for 10, but another order can reverse its sign. r²SCAN has no unique form for spins that can tilt. On 60 random magnets with small cells, in the DFT code but with smearing, older PAW data and coarser k-meshes, the spin–orbit part in its multicollinear form, which we trust less, differed from the projected form's by a median of 21%, and had the other sign for 6. In the projected form, second variation came within 10% of self-consistent runs for 56 of the 58 of those that had both."}, "notes": ["Spin–orbit coupling is added to the collinear state by second variation. In r²SCAN the spin moments within atomic spheres are Fe1 ±1.32, Fe2 ±1.51, Pd ±0.06 μB.", "With so heavy an element, second variation can be a third off a self-consistent result.", "The anisotropy is for 0 K, and includes the dipolar energy. We haven't tested the orbital moments against measurements.", "The remaining notes are on the crystal's structure and ground state.", "r²SCAN puts the magnetic metals Cr, Fe and Co too low in energy beside many of their compounds, so one that has been made can seem unstable, most of all where that element is among its competing phases.", "r²SCAN can give a metal moments that are too large, or that the real one lacks, and can choose the wrong order."], "caution": "The crystal's structure or ground state is in some doubt; see the notes after the results.", "structure": {"cell": {"a": 4.239, "c": 6.007}, "sites": [["Ti", "2g", 0, 0.5, 0.2453], ["Fe", "1a", 0, 0, 0], ["Fe", "1c", 0.5, 0.5, 0.5], ["Ir", "1b", 0.5, 0.5, 0], ["Pd", "1d", 0, 0, 0.5], ["Al", "2g", 0, 0.5, 0.7497]], "relaxed_in": "r²SCAN", "starting_structure": "a calculated one from the Open Quantum Materials Database"}, "values": {"anisotropy_constant_MJ_per_m3": 0.45, "anisotropy_energy_meV_per_magnetic_atom": 0.15, "easy_axis": "[110]", "hard_axis": "[1 −1 0]", "direction_is_clear_of_the_k_point_error": true, "orbital_moments_μB": {"spins along [110]": {"Fe1": 0.027, "Fe2": 0.033, "Ir": 0.006, "Pd": 0.003}, "spins along c": {"Fe1": 0.031, "Fe2": 0.027, "Ir": 0.004, "Pd": 0.002}}}, "ground_state": {"method": "r²SCAN", "program": "dft", "energy_above_hull_meV_per_atom": 46, "magnetic_order": "antiferromagnetic", "kind_of_order_is_decided_in_this_method": false}, "notes_on_the_results": {"notes": ["In the calculated order, spins are opposed in all of the Fe1–Fe1 pairs at 4.24 Å and in all of the Fe2–Fe2 pairs at 4.24 Å. An element's sites are numbered as they come in the structure. The real crystal's pattern can be another.", "The easiest direction is [110]. Spins along c cost 0.152 meV per magnetic atom more, and along [1 −1 0], the hardest, 1.117. The barrier between the first two is K = 0.45 MJ/m³, to within about 0.04 from the k-points and how they are summed. The order has less symmetry than the crystal, and these directions are for one of its domains.", "In meV per magnetic atom, the energy along c less that along [110] is made of +0.144 from spin–orbit coupling in second variation with smearing, +0.009 from removing the smearing and +0.000 from the dipolar fields between the atoms (without a sample's shape). Half the change in each element's spin–orbit energy is Ti +0.002, Fe −0.018, Ir +0.188, Pd −0.045, Al +0.001. That splits what two elements cause together equally between them, and would add up to the first part if second order were exact.", "Orbital moments are means over a site's atoms, projected on orthogonalised (Löwdin) atomic orbitals, in second variation, and positive where parallel to the atom's spin.", "The dipolar part is summed over the spin density of the run without spin–orbit coupling. It leaves out each atom's field on itself, taking an atom to be all the points that lie nearest to it.", "In its projected form, r²SCAN sees the spin density only along the direction that is being tested, so a tilt of the spins away from that direction has no exchange field.", "The finest k-mesh has 1,728 points. The directions' energies are summed on it by tetrahedra, which have no smearing but converge more slowly with the k-mesh. The density, the spin and orbital moments and the elements' shares have a Gaussian smearing of 0.1 eV. The PAW data and the cutoff, of 627 eV, are the defaults of the DFT code.", "The remaining notes are on the crystal's structure and ground state.", "In its magnetic order, a distortion strains the crystal by up to 0.2%, which is averaged out in the structure that is given."]}, "run_times": {"this_property": ["r²SCAN single point (16 atoms, 216 k-points, spin-polarised): 75 s on 8 vCPUs (Intel Xeon).", "NumPy and SciPy, dipolar sum over the spin density: 9 s on 8 vCPUs (Intel Xeon).", "r²SCAN single point with force-theorem magnetic anisotropy, continued from the converged state (16 atoms, 216 k-points, 1,728-point k-mesh for the non-self-consistent bands, spin-polarised): 11 min on 8 vCPUs (Intel Xeon).", "Together these used 1.7 vCPU-hours."]}}